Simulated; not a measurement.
{"formula": "Hf0.5Ta0.5C", "space_group": "Fm-3m", "property": "random alloy", "of": {"alloy": "Hf1-xTaxC", "x": 0.5}, "method": {"name": "r²SCAN on a special quasirandom cell of 60 atoms, at 0 K and without the entropy of mixing", "program": "The DFT code, and icet 4.0 for the arrangement", "known_error": "We have no test on such alloys, and in our tests on six alloys of two metals, the mixing energy missed the measured or fitted one by 17 meV per atom on average, and by 48 in Cu–Au."}, "notes": ["Neither end member was found to have moments, and the cell was calculated without spin.", "The distances are means over each shared site's 6 nearest atoms.", "The formation energy is relative to hcp Hf, bcc Ta and graphite."], "values": {"mixing_energy_meV_per_atom": -29.4, "interaction_parameter_eV_per_shared_site": -0.236, "formation_energy_eV_per_atom": -0.916, "density_g_per_cm3": 13.57, "volume_Å3_per_atom": 11.73, "volume_above_vegards_law_percent": -0.5, "mean_nearest_neighbour_distances_Å": {"Hf–C": 2.29, "Ta–C": 2.26}}, "structure": {"cell": {"a": 4.544}, "sites": [[{"Hf": 0.5, "Ta": 0.5}, "4a", 0, 0, 0], ["C", "4b", 0.5, 0.5, 0.5]], "relaxed_in": "r²SCAN", "starting_structure": "one between the relaxed HfC and TaC, both begun in the structure of HfC, which is a calculated one from the Materials Project"}, "ground_state": {"method": "r²SCAN", "program": "dft", "energy_above_hull_meV_per_atom": 15}, "notes_on_the_results": {"notes": ["Among measured and predicted phases the hull is of HfTaC2 (R-3m), and lies 44 meV per atom below the end members in this structure, from which the mixing energy is taken.", "The mixing energy takes the end members on the cell's own k-points, and would be −28.7 meV per atom with them on their usual meshes. In our tests on small cells of metals, the k-points left errors of up to 4 meV per atom in the mixing energy.", "The structure is the supercell's average, in HfC's symmetry, and the atoms lie up to 0.06 Å from its sites. A learned potential took the relaxation's first steps, and DFT finished it.", "The crystal lies 15 meV per atom above another structure of this formula, one from the Materials Project in space group R-3m. That structure has a formation energy of −0.931 eV per atom and 11.7 Å³ per atom, and is listed with 4 atoms in its primitive cell. On its own mesh of k-points, that structure's gap is zero in r²SCAN."]}, "run_times": {"this_property": ["r²SCAN single point, 10 runs (2 atoms): from 1 s (13×13×13 k-mesh, light settings) to 11 s (4,500 k-points) on 4 vCPUs (Intel Xeon), summing to 44 s.", "r²SCAN single point (60 atoms, 150 k-points): 8.8 min on 16 vCPUs (Intel Xeon).", "r²SCAN relaxation, 4 runs (2 atoms): from 4 s (16×16×16 k-mesh, 3 steps) to 12 s (20×20×20 k-mesh, 4 steps) on 4 vCPUs (Intel Xeon), summing to 31 s.", "r²SCAN relaxation (60 atoms, 4×4×4 k-mesh, 3 steps): 10 min on 16 vCPUs (Intel Xeon).", "r²SCAN single point with band energies, 2 runs (2 atoms): 3 s (2,000 k-points, bands at 298 k-points) and 4 s (12×12×12 k-mesh, bands at 256 k-points) on 4 vCPUs (Intel Xeon).", "r²SCAN single point with density of states (2 atoms, 5,488 k-points): 3 s on 4 vCPUs (AMD EPYC).", "r²SCAN+SOC single point with density of states (2 atoms, 5,488 k-points): 10 s on 4 vCPUs (AMD EPYC).", "The learned potential PET-MAD, first guess at the structure, which DFT may not use (2 atoms): 13 s on 4 vCPUs (AMD EPYC).", "The learned potential PET-MAD, relaxations of the shaken end members, with the choice of their supercell (60 atoms): 29 s on 4 vCPUs (AMD EPYC).", "icet and the learned potential PET-MAD, search for a special quasirandom structure, and its relaxation to start DFT from (60 atoms): 18 s on 4 vCPUs (Intel Xeon).", "r²SCAN relaxation, unconverged (60 atoms, 4×4×4 k-mesh, 6 steps): 22 min on 16 vCPUs (Intel Xeon).", "Together these used 11 vCPU-hours.", "Of these, the runs added for a random alloy's supercell used 11 vCPU-hours.", "Its runs, timed or not, include those on its pure end members."]}}